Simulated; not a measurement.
{"material": "monolayer WS₂ on Ta(111)", "family": "contacts to monolayer semiconductors", "design": {"channel": "WS2", "contact": "Ta", "face": "(111)"}, "system": "monolayer WS₂ on Ta(111)", "channel": "WS₂", "contact": "Ta", "contact_structure": "bcc", "contact_face": "(111)", "method": "One unstrained sheet on a slab of the contact, relaxed in r²SCAN+rVV10 by our DFT code, with 0.1 eV of Gaussian smearing, from a structure that the learned potential PET-MAD had chosen and relaxed. The free sheet's HSE06 band edges, with spin–orbit shifts from r²SCAN in VASP, are placed by the electrostatic potential at the sheet's innermost atoms. The values are the cells' weighted mean.", "check_against_measurements": {"summary": "Against published spectra of 18 monolayers on clean conductors (such as those of Bruix et al.), hole barriers were 0.20 eV off (root mean square, and 0.64 at worst), and the change from one channel to another 0.13 eV off, while three monolayer transistors' electron barriers (Xing et al. and Liu et al.) were 0.16 to 0.63 eV under the calculated ones. The change from one contact to another is much less sure: in those spectra it was 0.23 eV off, no better than predicting no change (0.20), and in devices, mostly of thicker flakes that were calculated as one sheet, it was 0.34 eV off against 0.42, a gain that rests on one laboratory's series, with only 5 of 14 large calculated changes measured at half their size or more. One more measured contact gave no result, as its relaxation didn't settle. A later comparison, with one spectrum each of MoSSe, WSSe, PtTe₂, phosphorene, arsenene and PbI₂ (such as that of Sakano et al.), was worse: their hole barriers were 0.38 eV off (0.73 for phosphorene), and a change of channel 0.41 eV, against 0.73 for predicting none. Beyond those, only the dichalcogenides of Mo and W, PtSe₂, InSe and GaSe were compared. The other properties, the metallic compounds and most of the other contacts weren't.", "properties": {"electron barrier": {"bar": "missed, with an error of 0.23 eV in a change of contact in spectra, against 0.20 for predicting no change, though it met the bar in devices and, over all the spectra, for a change of channel", "least_change_taken_as_resolved": "0.45 eV"}, "hole barrier": {"bar": "missed, with an error of 0.23 eV in a change of contact in spectra, against 0.20 for predicting no change, though it met the bar in devices and, over all the spectra, for a change of channel", "least_change_taken_as_resolved": "0.45 eV"}}, "failed": {"a barrier's change between two contacts, against spectra": "an error in a change of 0.23 eV, against a bar of 0.40 and 0.20 for predicting no change, though it beat that against devices"}}, "limits": "This is an ideal, clean and static contact to an undoped sheet, unlike a metal that is evaporated straight onto one. The free sheet's edges are moved rigidly, which leaves out the contact's screening of the gap and the mixing of their states. Barriers read from transistors can be far lower. Only pure Fe, Co and Ni have spin, and no charge density wave is looked for, though a contact's free top layer can relax into one. The sheet can shift one thin slab's work function by up to about 0.3 eV.", "caution": "Some of these results are doubtful; see the notes after them.", "definitions": "The electron barrier is the sheet's conduction edge less the Fermi level, and the hole barrier the Fermi level less its valence edge. The spacing is between the two facing planes of atoms. The work of separation parts the two without letting either relax.", "free_sheet": {"structure": "2H", "lattice_A": [3.17, 3.17], "ionisation_energy_eV": 5.89, "electron_affinity_eV": 3.823}, "values": {"electron_barrier_eV": 0.631, "hole_barrier_eV": 1.435, "work_function_of_slab_underside_eV": 3.893, "vacuum_level_change_on_adding_sheet_eV": 0.524, "rigid_work_of_separation_J_per_m2": 1.719, "spacing_between_outer_planes_A": 1.967}, "cells": [{"contact_thickness": "8 planes", "contact_strains": [0.02, 0.02], "area_A2": 78.3, "weight": 0.5, "values": {"electron_barrier_eV": 0.643, "hole_barrier_eV": 1.423, "work_function_of_slab_underside_eV": 3.881, "vacuum_level_change_on_adding_sheet_eV": 0.549, "rigid_work_of_separation_J_per_m2": 1.77, "spacing_between_outer_planes_A": 1.951}, "largest_force_eV_per_A": 0.021, "structure_from_learned_potential": {"cell_A": [[9.509, 0.0, 0.0], [-4.754, 8.235, 0.0], [0.0, 0.0, 25.267]], "symbols": ["W", "S", "S", "W", "S", "S", "W", "S", "S", "W", "S", "S", "W", "S", "S", "W", "S", "S", "W", "S", "S", "W", "S", "S", "W", "S", "S", "Ta", "Ta", "Ta", "Ta", "Ta", "Ta", "Ta", "Ta", "Ta", "Ta", "Ta", "Ta", "Ta", "Ta", "Ta", "Ta", "Ta", "Ta", "Ta", "Ta", "Ta", "Ta", "Ta", "Ta", "Ta", "Ta", "Ta", "Ta", "Ta", "Ta", "Ta", "Ta"], "positions_A": [[3.184, 5.464, 16.673], [3.198, 7.31, 18.175], [3.066, 7.241, 14.931], [1.589, 8.222, 16.679], [1.577, 10.023, 18.257], [1.514, 10.049, 15.08], [-0.02, 10.942, 16.706], [-0.02, 12.787, 18.252], [-0.024, 12.714, 15.071], [6.281, 5.465, 16.673], [6.27, 7.308, 18.178], [6.405, 7.24, 14.937], [4.736, 8.201, 16.547], [4.733, 9.975, 18.179], [4.734, 10.132, 14.934], [3.14, 10.905, 16.675], [3.114, 12.755, 18.258], [3.184, 12.794, 15.215], [9.49, 5.458, 16.771], [9.491, 7.322, 18.267], [9.485, 7.25, 15.21], [7.88, 8.221, 16.685], [7.895, 10.024, 18.262], [7.948, 10.049, 15.09], [6.326, 10.908, 16.681], [6.355, 12.756, 18.261], [6.283, 12.79, 15.212], [4.755, -0.01, 12.998], [2.365, 4.12, 12.993], [-0.009, -0.015, 13.227], [-2.364, 4.125, 12.984], [2.408, 6.875, 12.359], [4.756, 2.748, 12.369], [-2.41, 6.878, 12.358], [0.0, 2.7, 12.358], [4.754, 5.49, 11.459], [7.132, 1.372, 11.459], [0.0, 5.49, 11.459], [2.377, 1.372, 11.459], [-2.377, 4.117, 10.399], [0.0, 0.0, 10.399], [2.377, 4.117, 10.399], [4.754, 0.0, 10.399], [0.0, 2.745, 9.567], [-2.377, 6.862, 9.567], [4.754, 2.745, 9.567], [2.377, 6.862, 9.567], [2.377, 1.372, 8.446], [0.0, 5.49, 8.446], [7.132, 1.372, 8.446], [4.754, 5.49, 8.446], [0.0, 8.235, 7.711], [2.377, 4.117, 7.711], [4.754, 8.235, 7.711], [7.132, 4.117, 7.711], [2.377, 6.862, 7.0], [4.754, 2.745, 7.0], [-2.377, 6.862, 7.0], [0.0, 2.745, 7.0]]}, "structure_after_dft": {"cell_A": [[9.509, 0.0, 0.0], [-4.754, 8.235, 0.0], [0.0, 0.0, 25.267]], "symbols": ["W", "S", "S", "W", "S", "S", "W", "S", "S", "W", "S", "S", "W", "S", "S", "W", "S", "S", "W", "S", "S", "W", "S", "S", "W", "S", "S", "Ta", "Ta", "Ta", "Ta", "Ta", "Ta", "Ta", "Ta", "Ta", "Ta", "Ta", "Ta", "Ta", "Ta", "Ta", "Ta", "Ta", "Ta", "Ta", "Ta", "Ta", "Ta", "Ta", "Ta", "Ta", "Ta", "Ta", "Ta", "Ta", "Ta", "Ta", "Ta"], "positions_A": [[3.213, 5.442, 16.638], [3.221, 7.31, 18.116], [3.03, 7.207, 14.849], [1.594, 8.241, 16.647], [1.568, 10.024, 18.228], [1.516, 10.049, 14.988], [-0.015, 10.933, 16.654], [-0.014, 12.763, 18.22], [-0.015, 12.69, 14.967], [6.268, 5.441, 16.638], [6.261, 7.309, 18.118], [6.456, 7.205, 14.85], [4.742, 8.195, 16.469], [4.739, 9.952, 18.121], [4.742, 10.182, 14.852], [3.122, 10.892, 16.646], [3.107, 12.743, 18.236], [3.194, 12.787, 15.204], [9.497, 5.452, 16.766], [9.497, 7.332, 18.243], [9.494, 7.247, 15.197], [7.888, 8.241, 16.65], [7.913, 10.024, 18.231], [7.96, 10.046, 14.997], [6.358, 10.893, 16.649], [6.376, 12.744, 18.238], [6.29, 12.785, 15.202], [4.754, -0.005, 12.994], [2.366, 4.126, 12.99], [-0.006, -0.018, 13.272], [-2.364, 4.126, 12.988], [2.406, 6.878, 12.371], [4.757, 2.755, 12.493], [-2.408, 6.879, 12.372], [-0.0, 2.704, 12.374], [4.754, 5.49, 11.477], [7.132, 1.372, 11.477], [0.0, 5.49, 11.477], [2.377, 1.372, 11.477], [-2.377, 4.117, 10.439], [0.0, 0.0, 10.439], [2.377, 4.117, 10.439], [4.754, 0.0, 10.439], [0.0, 2.745, 9.613], [-2.377, 6.862, 9.613], [4.754, 2.745, 9.613], [2.377, 6.862, 9.613], [2.377, 1.372, 8.536], [0.0, 5.49, 8.536], [7.132, 1.372, 8.536], [4.754, 5.49, 8.536], [0.0, 8.235, 7.776], [2.377, 4.117, 7.776], [4.754, 8.235, 7.776], [7.132, 4.117, 7.776], [2.377, 6.862, 7.055], [4.754, 2.745, 7.055], [-2.377, 6.862, 7.055], [0.0, 2.745, 7.055]]}}, {"contact_thickness": "9 planes", "contact_strains": [0.02, 0.02], "area_A2": 78.3, "weight": 0.5, "values": {"electron_barrier_eV": 0.62, "hole_barrier_eV": 1.446, "work_function_of_slab_underside_eV": 3.904, "vacuum_level_change_on_adding_sheet_eV": 0.5, "rigid_work_of_separation_J_per_m2": 1.669, "spacing_between_outer_planes_A": 1.983}, "largest_force_eV_per_A": 0.037, "structure_from_learned_potential": {"cell_A": [[9.509, 0.0, 0.0], [-4.754, 8.235, 0.0], [0.0, 0.0, 26.181]], "symbols": ["W", "S", "S", "W", "S", "S", "W", "S", "S", "W", "S", "S", "W", "S", "S", "W", "S", "S", "W", "S", "S", "W", "S", "S", "W", "S", "S", "Ta", "Ta", "Ta", "Ta", "Ta", "Ta", "Ta", "Ta", "Ta", "Ta", "Ta", "Ta", "Ta", "Ta", "Ta", "Ta", "Ta", "Ta", "Ta", "Ta", "Ta", "Ta", "Ta", "Ta", "Ta", "Ta", "Ta", "Ta", "Ta", "Ta", "Ta", "Ta", "Ta", "Ta", "Ta", "Ta"], "positions_A": [[3.999, 3.148, 17.578], [3.972, 4.967, 19.18], [3.972, 4.967, 16.032], [2.415, 5.9, 17.58], [2.418, 7.783, 19.023], [2.406, 7.625, 15.73], [0.85, 8.658, 17.444], [0.872, 10.444, 19.028], [0.73, 10.532, 15.724], [7.164, 3.116, 17.446], [7.167, 4.907, 19.125], [7.168, 5.097, 16.098], [5.537, 5.878, 17.64], [5.522, 7.762, 19.127], [5.699, 7.659, 16.059], [3.986, 8.649, 17.439], [3.954, 10.439, 19.024], [4.084, 10.534, 15.728], [10.336, 3.146, 17.58], [10.369, 4.964, 19.181], [10.361, 4.966, 16.037], [8.798, 5.872, 17.645], [8.814, 7.763, 19.127], [8.646, 7.663, 16.085], [7.163, 8.688, 17.64], [7.168, 10.501, 19.181], [7.167, 10.5, 16.029], [4.892, 0.075, 14.027], [2.378, 4.116, 14.065], [-0.169, 0.096, 14.058], [-2.375, 3.974, 14.008], [2.377, 6.884, 13.236], [4.781, 2.729, 13.231], [-2.383, 6.867, 13.243], [-0.02, 2.733, 13.232], [4.754, 5.49, 12.376], [7.132, 1.372, 12.376], [0.0, 5.49, 12.376], [2.377, 1.372, 12.376], [-2.377, 4.117, 11.37], [0.0, 0.0, 11.37], [2.377, 4.117, 11.37], [4.754, 0.0, 11.37], [0.0, 2.745, 10.454], [-2.377, 6.862, 10.454], [4.754, 2.745, 10.454], [2.377, 6.862, 10.454], [2.377, 1.372, 9.565], [0.0, 5.49, 9.565], [7.132, 1.372, 9.565], [4.754, 5.49, 9.565], [0.0, 8.235, 8.456], [2.377, 4.117, 8.456], [4.754, 8.235, 8.456], [7.132, 4.117, 8.456], [2.377, 6.862, 7.745], [4.754, 2.745, 7.745], [-2.377, 6.862, 7.745], [0.0, 2.745, 7.745], [4.754, 5.49, 7.0], [7.132, 1.372, 7.0], [0.0, 5.49, 7.0], [2.377, 1.372, 7.0]]}, "structure_after_dft": {"cell_A": [[9.509, 0.0, 0.0], [-4.754, 8.235, 0.0], [0.0, 0.0, 26.181]], "symbols": ["W", "S", "S", "W", "S", "S", "W", "S", "S", "W", "S", "S", "W", "S", "S", "W", "S", "S", "W", "S", "S", "W", "S", "S", "W", "S", "S", "Ta", "Ta", "Ta", "Ta", "Ta", "Ta", "Ta", "Ta", "Ta", "Ta", "Ta", "Ta", "Ta", "Ta", "Ta", "Ta", "Ta", "Ta", "Ta", "Ta", "Ta", "Ta", "Ta", "Ta", "Ta", "Ta", "Ta", "Ta", "Ta", "Ta", "Ta", "Ta", "Ta", "Ta", "Ta", "Ta"], "positions_A": [[3.981, 3.177, 17.572], [3.957, 4.991, 19.173], [3.945, 4.985, 16.001], [2.399, 5.92, 17.574], [2.4, 7.801, 19.031], [2.395, 7.64, 15.738], [0.824, 8.674, 17.463], [0.854, 10.472, 19.033], [0.714, 10.555, 15.735], [7.152, 3.158, 17.464], [7.152, 4.948, 19.124], [7.153, 5.11, 16.07], [5.525, 5.898, 17.628], [5.519, 7.78, 19.124], [5.662, 7.697, 16.058], [3.974, 8.672, 17.461], [3.942, 10.47, 19.032], [4.078, 10.556, 15.736], [10.324, 3.176, 17.574], [10.349, 4.991, 19.173], [10.36, 4.984, 16.003], [8.78, 5.898, 17.629], [8.787, 7.78, 19.124], [8.645, 7.697, 16.063], [7.152, 8.714, 17.626], [7.153, 10.525, 19.172], [7.152, 10.54, 16.0], [4.816, 0.027, 13.952], [2.382, 4.112, 13.942], [-0.06, 0.032, 13.963], [-2.372, 4.058, 13.944], [2.381, 6.911, 13.244], [4.805, 2.715, 13.242], [-2.378, 6.863, 13.228], [-0.043, 2.716, 13.243], [4.754, 5.49, 12.392], [7.132, 1.372, 12.392], [0.0, 5.49, 12.392], [2.377, 1.372, 12.392], [-2.377, 4.117, 11.315], [0.0, 0.0, 11.315], [2.377, 4.117, 11.315], [4.754, 0.0, 11.315], [0.0, 2.745, 10.469], [-2.377, 6.862, 10.469], [4.754, 2.745, 10.469], [2.377, 6.862, 10.469], [2.377, 1.372, 9.588], [0.0, 5.49, 9.588], [7.132, 1.372, 9.588], [4.754, 5.49, 9.588], [0.0, 8.235, 8.505], [2.377, 4.117, 8.505], [4.754, 8.235, 8.505], [7.132, 4.117, 8.505], [2.377, 6.862, 7.776], [4.754, 2.745, 7.776], [-2.377, 6.862, 7.776], [0.0, 2.745, 7.776], [4.754, 5.49, 7.03], [7.132, 1.372, 7.03], [0.0, 5.49, 7.03], [2.377, 1.372, 7.03]]}}], "notes_on_the_results": {"notes": ["the sheet is chemically bound, by over 1 J/m², so mixed states may lie in its gap, and the barriers only say where the free sheet's edges would lie"]}, "run_times": ["starting structure from the learned potential PET-MAD, 2 runs (59 to 63 atoms): 49 to 70 s each on 16 vCPUs (AMD EPYC).", "r²SCAN+rVV10 relaxation in our DFT code, 2 runs (59 to 63 atoms): 186 to 358 s each on 16 vCPUs (AMD EPYC, Intel Xeon).", "r²SCAN+rVV10 single point in our DFT code, 2 runs (59 to 63 atoms): 108 to 174 s each on 16 vCPUs (AMD EPYC).", "r²SCAN+rVV10 single points on the whole and its two parts in our DFT code, 2 runs (59 to 63 atoms): 76 to 89 s each on 16 vCPUs (AMD EPYC)."]}